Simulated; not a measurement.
{"formula": "VOF3", "space_group": "P2_1/c", "property": "shifts of the vibrations at Γ with pressure", "method": {"name": "harmonic modes at Γ, from force constants by displacements in r²SCAN+rVV10, in cells with 2% less and more volume, with the shape and atoms relaxed", "program": "The DFT code, with our own scripts for the modes and their slopes", "known_error": "In our tests on 14 insulators without moments, half of 62 measured slopes, all under 10 cm⁻¹ per GPa, were met within 0.4, and nine in ten within 1.1."}, "notes": ["A Grüneisen parameter is −d ln ν/d ln V, and a slope is that times the frequency over the bulk modulus, both at zero pressure and 0 K.", "Under 50 cm⁻¹ neither a Grüneisen parameter nor a slope counts as a value, since a small error in the forces can change them much.", "In our tests, two codes' Grüneisen parameters differed by up to 0.15 for lines above 170 cm⁻¹, and mostly by up to 0.4 for those from 90 to 150, and none under 90 was compared. For a line near 90 cm⁻¹ that pressure softens fast, they were −5.9 and −4.4.", "Polar modes are taken at their transverse frequencies.", "The cell's angles change too, so the axes' changes needn't add up to the volume's.", "The remaining notes are on the crystal's structure and ground state.", "A crystal with this formula and space group has been made, but this one began from another, predicted structure, and needn't have the same arrangement of atoms.", "In our tests on thirteen oxides of pentavalent V, the gap in r²SCAN was from 13% narrower than the measured one to 30% wider, and more often wider."], "caution": "The crystal's structure or ground state is in some doubt; see the notes after the results.", "structure": {"cell": {"a": 4.445, "b": 4.615, "c": 12.295, "beta": 111.15}, "sites": [["V", "4e", 0.1979, 0.2038, 0.1772], ["O", "4e", 0.4583, 0.5513, 0.694], ["F", "4e", 0.067, 0.0791, 0.2975], ["F", "4e", 0.1521, 0.578, 0.4256], ["F", "4e", 0.2897, 0.0632, 0.584]], "relaxed_in": "r²SCAN+rVV10", "starting_structure": "a calculated one from the Materials Project"}, "values": {"highest_mode_slope_cm-1_per_GPa": -1.1, "highest_mode_gruneisen_parameter": -0.02, "least_gruneisen_parameter_of_modes_from_50_cm-1": -0.66, "modes": [{"frequency_cm-1": 39, "symmetry": "Bg", "allowed_in": "Raman", "gruneisen_parameter": null, "slope_cm-1_per_GPa": null, "kinetic_energy_and_motion": "V 45%, F 41%"}, {"frequency_cm-1": 43, "symmetry": "Ag", "allowed_in": "Raman", "gruneisen_parameter": null, "slope_cm-1_per_GPa": null, "kinetic_energy_and_motion": "F 44%, V 42%"}, {"frequency_cm-1": 62, "symmetry": "Bg", "allowed_in": "Raman", "gruneisen_parameter": 5.3, "slope_cm-1_per_GPa": 15.5, "kinetic_energy_and_motion": "F 45%, V 41%"}, {"frequency_cm-1": 115, "symmetry": "Au", "allowed_in": "infrared", "gruneisen_parameter": 3.0, "slope_cm-1_per_GPa": 16.1, "kinetic_energy_and_motion": "F 73%, O 24%"}, {"frequency_cm-1": 120, "symmetry": "Ag", "allowed_in": "Raman", "gruneisen_parameter": 2.8, "slope_cm-1_per_GPa": 15.7, "kinetic_energy_and_motion": "F 74%, O 24%"}, {"frequency_cm-1": 138, "symmetry": "Au", "allowed_in": "infrared", "gruneisen_parameter": 0.9, "slope_cm-1_per_GPa": 6.2, "kinetic_energy_and_motion": "F 77%, V 15%"}, {"frequency_cm-1": 146, "symmetry": "Bu", "allowed_in": "infrared", "gruneisen_parameter": 1.3, "slope_cm-1_per_GPa": 9.0, "kinetic_energy_and_motion": "F 85%"}, {"frequency_cm-1": 155, "symmetry": "Bu", "allowed_in": "infrared", "gruneisen_parameter": 1.4, "slope_cm-1_per_GPa": 10.5, "kinetic_energy_and_motion": "F 87%"}, {"frequency_cm-1": 155, "symmetry": "Ag", "allowed_in": "Raman", "gruneisen_parameter": 1.3, "slope_cm-1_per_GPa": 9.8, "kinetic_energy_and_motion": "F 60%, V 27%"}, {"frequency_cm-1": 156, "symmetry": "Bg", "allowed_in": "Raman", "gruneisen_parameter": 1.6, "slope_cm-1_per_GPa": 11.8, "kinetic_energy_and_motion": "F 85%"}, {"frequency_cm-1": 158, "symmetry": "Au", "allowed_in": "infrared", "gruneisen_parameter": 1.1, "slope_cm-1_per_GPa": 8.2, "kinetic_energy_and_motion": "F 58%, V 34%"}, {"frequency_cm-1": 164, "symmetry": "Au", "allowed_in": "infrared", "gruneisen_parameter": 1.1, "slope_cm-1_per_GPa": 8.5, "kinetic_energy_and_motion": "F 66%, V 31%"}, {"frequency_cm-1": 165, "symmetry": "Ag", "allowed_in": "Raman", "gruneisen_parameter": 1.0, "slope_cm-1_per_GPa": 8.0, "kinetic_energy_and_motion": "F 69%, V 28%"}, {"frequency_cm-1": 171, "symmetry": "Ag", "allowed_in": "Raman", "gruneisen_parameter": 1.57, "slope_cm-1_per_GPa": 12.7, "kinetic_energy_and_motion": "F 66%, V 31%"}, {"frequency_cm-1": 174, "symmetry": "Bg", "allowed_in": "Raman", "gruneisen_parameter": 1.41, "slope_cm-1_per_GPa": 11.7, "kinetic_energy_and_motion": "F 91%"}, {"frequency_cm-1": 188, "symmetry": "Bu", "allowed_in": "infrared", "gruneisen_parameter": 0.64, "slope_cm-1_per_GPa": 5.8, "kinetic_energy_and_motion": "F 80%"}, {"frequency_cm-1": 197, "symmetry": "Au", "allowed_in": "infrared", "gruneisen_parameter": 1.52, "slope_cm-1_per_GPa": 14.3, "kinetic_energy_and_motion": "F 87%"}, {"frequency_cm-1": 201, "symmetry": "Bg", "allowed_in": "Raman", "gruneisen_parameter": 1.11, "slope_cm-1_per_GPa": 10.6, "kinetic_energy_and_motion": "F 81%"}, {"frequency_cm-1": 205, "symmetry": "Ag", "allowed_in": "Raman", "gruneisen_parameter": 1.9, "slope_cm-1_per_GPa": 18.5, "kinetic_energy_and_motion": "F 85%"}, {"frequency_cm-1": 247, "symmetry": "Au", "allowed_in": "infrared", "gruneisen_parameter": 0.68, "slope_cm-1_per_GPa": 8.0, "kinetic_energy_and_motion": "F 69%, V 26%"}, {"frequency_cm-1": 248, "symmetry": "Bu", "allowed_in": "infrared", "gruneisen_parameter": 0.13, "slope_cm-1_per_GPa": 1.5, "kinetic_energy_and_motion": "F 74%, V 25%"}, {"frequency_cm-1": 254, "symmetry": "Ag", "allowed_in": "Raman", "gruneisen_parameter": 0.86, "slope_cm-1_per_GPa": 10.4, "kinetic_energy_and_motion": "F 73%, V 24%"}, {"frequency_cm-1": 259, "symmetry": "Bg", "allowed_in": "Raman", "gruneisen_parameter": 0.29, "slope_cm-1_per_GPa": 3.6, "kinetic_energy_and_motion": "F 73%, V 26%"}, {"frequency_cm-1": 266, "symmetry": "Au", "allowed_in": "infrared", "gruneisen_parameter": 0.46, "slope_cm-1_per_GPa": 5.8, "kinetic_energy_and_motion": "F 80%, V 16%"}, {"frequency_cm-1": 273, "symmetry": "Ag", "allowed_in": "Raman", "gruneisen_parameter": 0.53, "slope_cm-1_per_GPa": 6.8, "kinetic_energy_and_motion": "F 85%"}, {"frequency_cm-1": 280, "symmetry": "Bu", "allowed_in": "infrared", "gruneisen_parameter": 0.46, "slope_cm-1_per_GPa": 6.2, "kinetic_energy_and_motion": "F 56%, V 32%"}, {"frequency_cm-1": 283, "symmetry": "Bg", "allowed_in": "Raman", "gruneisen_parameter": 0.69, "slope_cm-1_per_GPa": 9.3, "kinetic_energy_and_motion": "F 53%, V 34%"}, {"frequency_cm-1": 304, "symmetry": "Au", "allowed_in": "infrared", "gruneisen_parameter": 0.28, "slope_cm-1_per_GPa": 4.0, "kinetic_energy_and_motion": "F 80%"}, {"frequency_cm-1": 306, "symmetry": "Ag", "allowed_in": "Raman", "gruneisen_parameter": 0.24, "slope_cm-1_per_GPa": 3.4, "kinetic_energy_and_motion": "F 77%"}, {"frequency_cm-1": 316, "symmetry": "Bu", "allowed_in": "infrared", "gruneisen_parameter": 0.36, "slope_cm-1_per_GPa": 5.4, "kinetic_energy_and_motion": "F 66%, V 22%"}, {"frequency_cm-1": 326, "symmetry": "Bg", "allowed_in": "Raman", "gruneisen_parameter": 0.23, "slope_cm-1_per_GPa": 3.5, "kinetic_energy_and_motion": "F 74%"}, {"frequency_cm-1": 352, "symmetry": "Bu", "allowed_in": "infrared", "gruneisen_parameter": 0.51, "slope_cm-1_per_GPa": 8.5, "kinetic_energy_and_motion": "F 91%"}, {"frequency_cm-1": 352, "symmetry": "Au", "allowed_in": "infrared", "gruneisen_parameter": 0.27, "slope_cm-1_per_GPa": 4.5, "kinetic_energy_and_motion": "O 64%, F 26%"}, {"frequency_cm-1": 352, "symmetry": "Bg", "allowed_in": "Raman", "gruneisen_parameter": 0.54, "slope_cm-1_per_GPa": 9.0, "kinetic_energy_and_motion": "F 92%"}, {"frequency_cm-1": 353, "symmetry": "Ag", "allowed_in": "Raman", "gruneisen_parameter": 0.32, "slope_cm-1_per_GPa": 5.4, "kinetic_energy_and_motion": "O 62%, F 29%"}, {"frequency_cm-1": 387, "symmetry": "Bu", "allowed_in": "infrared", "gruneisen_parameter": 0.25, "slope_cm-1_per_GPa": 4.7, "kinetic_energy_and_motion": "O 61%, F 33%"}, {"frequency_cm-1": 388, "symmetry": "Bg", "allowed_in": "Raman", "gruneisen_parameter": 0.28, "slope_cm-1_per_GPa": 5.1, "kinetic_energy_and_motion": "O 59%, F 36%"}, {"frequency_cm-1": 399, "symmetry": "Ag", "allowed_in": "Raman", "gruneisen_parameter": 0.33, "slope_cm-1_per_GPa": 6.3, "kinetic_energy_and_motion": "O 80%, F 16%"}, {"frequency_cm-1": 399, "symmetry": "Au", "allowed_in": "infrared", "gruneisen_parameter": 0.32, "slope_cm-1_per_GPa": 6.1, "kinetic_energy_and_motion": "O 81%"}, {"frequency_cm-1": 424, "symmetry": "Bu", "allowed_in": "infrared", "gruneisen_parameter": 0.39, "slope_cm-1_per_GPa": 7.9, "kinetic_energy_and_motion": "O 68%, F 25%"}, {"frequency_cm-1": 428, "symmetry": "Bg", "allowed_in": "Raman", "gruneisen_parameter": 0.4, "slope_cm-1_per_GPa": 8.1, "kinetic_energy_and_motion": "O 66%, F 28%"}, {"frequency_cm-1": 504, "symmetry": "Au", "allowed_in": "infrared", "gruneisen_parameter": -0.65, "slope_cm-1_per_GPa": -15.7, "kinetic_energy_and_motion": "F 78%, V 19%; stretches V–F"}, {"frequency_cm-1": 505, "symmetry": "Ag", "allowed_in": "Raman", "gruneisen_parameter": -0.66, "slope_cm-1_per_GPa": -15.8, "kinetic_energy_and_motion": "F 77%, V 19%; stretches V–F"}, {"frequency_cm-1": 540, "symmetry": "Bu", "allowed_in": "infrared", "gruneisen_parameter": -0.36, "slope_cm-1_per_GPa": -9.3, "kinetic_energy_and_motion": "F 63%, V 24%; stretches V–F"}, {"frequency_cm-1": 556, "symmetry": "Bg", "allowed_in": "Raman", "gruneisen_parameter": -0.26, "slope_cm-1_per_GPa": -7.0, "kinetic_energy_and_motion": "F 63%, V 23%; stretches V–F"}, {"frequency_cm-1": 727, "symmetry": "Bu", "allowed_in": "infrared", "gruneisen_parameter": -0.04, "slope_cm-1_per_GPa": -1.2, "kinetic_energy_and_motion": "F 74%, V 26%; stretches V–F"}, {"frequency_cm-1": 729, "symmetry": "Au", "allowed_in": "infrared", "gruneisen_parameter": 0.05, "slope_cm-1_per_GPa": 1.9, "kinetic_energy_and_motion": "F 68%, V 31%; stretches V–F"}, {"frequency_cm-1": 729, "symmetry": "Ag", "allowed_in": "Raman", "gruneisen_parameter": 0.03, "slope_cm-1_per_GPa": 1.0, "kinetic_energy_and_motion": "F 69%, V 30%; stretches V–F"}, {"frequency_cm-1": 736, "symmetry": "Bg", "allowed_in": "Raman", "gruneisen_parameter": 0.06, "slope_cm-1_per_GPa": 2.1, "kinetic_energy_and_motion": "F 69%, V 30%; stretches V–F"}, {"frequency_cm-1": 736, "symmetry": "Bu", "allowed_in": "infrared", "gruneisen_parameter": 0.01, "slope_cm-1_per_GPa": 0.3, "kinetic_energy_and_motion": "F 69%, V 31%; stretches V–F"}, {"frequency_cm-1": 768, "symmetry": "Ag", "allowed_in": "Raman", "gruneisen_parameter": 0.03, "slope_cm-1_per_GPa": 0.9, "kinetic_energy_and_motion": "F 74%, V 22%; stretches V–F"}, {"frequency_cm-1": 770, "symmetry": "Au", "allowed_in": "infrared", "gruneisen_parameter": 0.03, "slope_cm-1_per_GPa": 1.1, "kinetic_energy_and_motion": "F 74%, V 22%; stretches V–F"}, {"frequency_cm-1": 802, "symmetry": "Bg", "allowed_in": "Raman", "gruneisen_parameter": 0.01, "slope_cm-1_per_GPa": 0.5, "kinetic_energy_and_motion": "F 66%, V 32%; stretches V–F"}, {"frequency_cm-1": 935, "symmetry": "Ag", "allowed_in": "Raman", "gruneisen_parameter": -0.18, "slope_cm-1_per_GPa": -8.2, "kinetic_energy_and_motion": "O 69%, V 29%; stretches V–O"}, {"frequency_cm-1": 937, "symmetry": "Au", "allowed_in": "infrared", "gruneisen_parameter": -0.17, "slope_cm-1_per_GPa": -7.7, "kinetic_energy_and_motion": "O 69%, V 29%; stretches V–O"}, {"frequency_cm-1": 976, "symmetry": "Bu", "allowed_in": "infrared", "gruneisen_parameter": -0.06, "slope_cm-1_per_GPa": -2.6, "kinetic_energy_and_motion": "O 78%, V 18%; stretches V–O"}, {"frequency_cm-1": 989, "symmetry": "Bg", "allowed_in": "Raman", "gruneisen_parameter": -0.02, "slope_cm-1_per_GPa": -1.1, "kinetic_energy_and_motion": "O 77%, V 19%; stretches V–O"}], "bulk_modulus_GPa": 21, "percent_change_of_axes_for_1_percent_of_volume": {"a": 0.28, "b": 0.13, "c": 0.61}}, "ground_state": {"method": "r²SCAN+rVV10", "program": "dft", "energy_above_hull_meV_per_atom": 33, "magnetic_order": "none"}, "notes_on_the_results": {"notes": ["A separate calculation of its harmonic spectrum, by frozen waves, found no imaginary mode at its own wavevectors.", "The remaining notes are on the crystal's structure and ground state.", "The crystal lies 33 meV per atom above another structure of this formula, one from our own calculations in space group P2_1/c too but with its atoms arranged differently."]}, "run_times": {"this_property": ["r²SCAN+rVV10 relaxation in a fixed cell, 7 runs (20 atoms, 168 k-points): from 12 s (2 steps) to 33 s (6 steps) on 16 vCPUs (AMD EPYC), summing to 2.5 min.", "r²SCAN+rVV10 finite-difference Γ-point phonons with their ground state, 3 runs (20 atoms, 40 k-points): 77 s to 2.1 min each on 16 vCPUs (Intel Xeon), summing to 5.0 min.", "Together these used 2.0 vCPU-hours."]}}